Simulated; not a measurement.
{"formula": "ZnMoF6", "space_group": "P-31c", "property": "refractive index and optical absorption", "method": {"name": "r²SCAN+U by independent particles, moved to HSE06's gap, without excitons, local fields, phonons or spin–orbit coupling", "program": "dft", "known_error": "We have no test on magnets, and in our tests on 54 other crystals with direct gaps over 1.2 eV, it missed the refractive index measured below the gap by 3% on average."}, "notes": ["In a magnet one shift for all transitions is crude, and those within an ion's own shell, which colour many such crystals, are missing.", "The onsets share the error of HSE06's gap. In our one test on a magnet of a 4d or 5d metal HSE06's gap was about 2 eV wider than the measured one, and in 44 magnetic insulators of 3d metals it missed by 0.7 eV on average.", "The remaining notes are on the crystal's structure and ground state.", "The gap in r²SCAN+U may be too narrow, but a U on Mo or W can also open a gap in a crystal that is really a metal.", "r²SCAN+U can choose the wrong magnetic order, or give one to a crystal that really has none."], "caution": "Some of these results are doubtful; see the notes after them.", "values": {"refractive_index_at_long_wavelengths": 1.63, "electronic_permittivity": 2.64, "refractive_index_at_589_nm": 1.65, "refractive_index_at_589_nm_by_polarisation": {"across c": 1.64, "along c": 1.67}, "birefringence_at_long_wavelengths": 0.025, "birefringence_at_589_nm": 0.027, "abbe_number": null, "onset_of_direct_absorption_at_1_per_μm_eV": 4.45, "onset_above_band_gap_eV": 2.24, "onset_of_direct_absorption_at_10_per_μm_eV": 5.45, "direct_absorption_at_589_nm_per_μm": 0, "efficiency_of_an_ideal_solar_cell_0.5_μm_thick_by_direct_absorption_percent": 0.5}, "structure": {"cell": {"a": 4.979, "c": 9.565}, "sites": [["Zn", "2c", "1/3", "2/3", 0.25], ["Mo", "2b", 0, 0, 0], ["F", "12i", 0.0235, 0.3269, 0.1237]], "relaxed_in": "r²SCAN+U (U = 2.7 eV on Mo)", "starting_structure": "a calculated one from the Alexandria database"}, "ground_state": {"method": "r²SCAN+U", "program": "dft", "energy_above_hull_meV_per_atom": 6, "magnetic_order": "antiferromagnetic", "kind_of_order_is_decided_in_this_method": false}, "notes_on_the_results": {"notes": ["Every transition is moved up by 0.38 eV, which makes the least direct gap 2.26 eV, as in HSE06. The band gap in HSE06 is 2.21 eV, and without phonons nothing is absorbed between the two.", "The transition across r²SCAN+U's least direct gap is forbidden or nearly so: its Kane energy 2|p|²/m is under 0.01 eV. No transition at that point up to 3.0 eV higher has a mean Kane energy of 1 eV.", "Direct absorption that is under 1 per μm, but can still matter in a thick piece, begins at the least direct gap of 2.26 eV.", "Some polarisation reaches 1 per μm at 4.43 eV, and at 4.58 eV all of them do, a spread of 0.15 eV. By axis, it is first reached at 4.53 eV across c and 4.43 eV along c.", "Up to 9 eV, the mean ε₂, smoothed by 0.1 eV, has peaks of 0.16 at 4.6 eV, 1.7 at 5.7 eV, 2.0 at 6.8 eV and 2.1 at 8.1 eV.", "The mean index rises by 0.0142 from 656 to 486 nm, for an Abbe number of 45.8, which doesn't count, since the crystal absorbs at or near those wavelengths.", "Sunlight (AM1.5G) offers 10.4 mA/cm² above the band gap of 2.21 eV, of which a film 500 nm thick on a mirror, with no reflection at its front, absorbs 0.3 by direct transitions. With only the radiative loss of a perfect absorber with that gap, a film's efficiency would be 0.5%.", "The order of its spins splits polarisations that the given structure makes alike, so the spread of the onsets is unsure, and the birefringence may owe something to that order.", "The remaining notes are on the crystal's structure and ground state.", "The crystal lies 6 meV per atom above another structure of this formula, one from the Materials Project in space group R-3.", "The magnetic order is undecided, since the lowest states are too close to rank with confidence.", "The gap depends on the order: in r²SCAN+U and on the same k-points, another state, with a net moment of 2.0 μB per formula unit, has a gap that is 0.06 eV narrower."]}, "run_times": {"this_property": ["HSE06 single point with band energies, 2 runs (32 atoms, 20 k-points, bands at 6 k-points, spin-polarised): 74 to 76 s each on 16 vCPUs (AMD EPYC).", "PBEsol+U single point, 2 runs (32 atoms, 12 k-points, spin-polarised): 11 to 17 s each on 4 vCPUs (AMD EPYC).", "PBEsol+U search for the lowest filling of the orbitals (32 atoms, 12 k-points, spin-polarised, light settings): 2.4 min on 4 vCPUs (AMD EPYC).", "r²SCAN+U single point with independent-particle optics (32 atoms, 128 k-points, 247 bands, k·p interpolation between the k-points, spin-polarised): 2.2 min on 16 vCPUs (AMD EPYC).", "r²SCAN+U single point with independent-particle optics (32 atoms, 128 k-points, 1 k-point for the optics, 65 empty bands, spin-polarised): 56 s on 16 vCPUs (AMD EPYC).", "Together these used 1.7 vCPU-hours."]}}